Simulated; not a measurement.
{"formula": "YCuSe2", "space_group": "P2/m", "property": "point defect", "of": {"defect": "Y vacancy", "site": ["Y", "1a", 0, 0, 0]}, "method": {"name": "HSE06 supercell at one k-point, with the atoms held where r²SCAN left them after a search in PBEsol, and corrected for its size", "program": "VASP 6.6.1, with our DFT code for the band gap and the permittivities, and pydefect 0.10.1 for the correction"}, "notes": ["At a charge of −1 or above, the vacancy's holes can bond the anions around it in many ways. So further starting structures brought those anions together, or moved one towards the empty site. The most promising new structures, if any, were also relaxed in r²SCAN, and count where it finds them clearly lower. A still lower one isn't ruled out.", "The remaining notes are on the crystal's structure and ground state.", "r²SCAN puts Cu's and Ag's filled d levels too high, so such a compound's gap is typically 0.6 to 1.1 eV too narrow, and can close."], "caution": "Some of these results are doubtful; see the notes after them.", "values": {"host_band_gap_eV": 1.61, "stable_charges": [0, -1, -2, -3], "transition_levels": [{"charges": "0/-1", "above_valence_band_eV": null, "below_conduction_band_eV": null}, {"charges": "-1/-2", "above_valence_band_eV": null, "below_conduction_band_eV": null}, {"charges": "-2/-3", "above_valence_band_eV": null, "below_conduction_band_eV": null}]}, "structure": {"cell": {"a": 6.448, "b": 4.07, "c": 7.048, "beta": 91.22}, "sites": [["Y", "1a", 0, 0, 0], ["Y", "1f", 0, 0.5, 0.5], ["Cu", "2m", 0.3663, 0, 0.3397], ["Se", "2m", 0.2532, 0, 0.6718], ["Se", "2n", 0.2557, 0.5, 0.1711]], "relaxed_in": "r²SCAN", "starting_structure": "a calculated one from the Alexandria database"}, "ground_state": {"method": "r²SCAN", "program": "our DFT code", "energy_above_hull_meV_per_atom": 7, "magnetic_order": "none"}, "notes_on_the_results": {"notes": ["Charges from +1 to −3 were calculated, in a supercell of 48 atoms whose images lie 9.5 Å apart. There, at one mean-value k-point, away from Γ, VASP relaxed 29 defect structures with PBEsol, and then, with r²SCAN, the best at each charge that the defect held. A relaxation stops, often at its first step in the second functional, once it is predicted to gain under 4 meV more in the first or 8 meV in the second, and that gain is counted. One that runs out of steps may have up to 50 meV left. The size correction (after Kumagai and Oba) uses a static permittivity of 11.6 to 17.1 by axis. Of two sites it is on the one that is lowest at a charge of −3, by 1.21 eV in PBEsol. Its other charges were started only there, and on another site its levels may differ.", "VASP then ran HSE06 on four of the defect's structures and on the perfect cell, with the atoms held. Those are the states that were stable in r²SCAN or might become so, and the hybrid hasn't tested any other charge. The valence-band top is the perfect cell's highest level, moved by r²SCAN's step from its k-point to the true top, and the gap of 1.6 eV is HSE06's by our DFT code.", "A carrier is widely spread in the hybrid. In so small a cell its exchange with itself and the size correction then make its level too deep, so that isn't settled. In our tests such acceptors came out 0.15 to 0.35 eV deeper than measured.", "As the Fermi level rises through the gap, the defect's charge goes from 0 to −1, then −2, then −3. (0/−1) isn't settled, and came out 0.17 eV above the valence-band top and 1.44 eV below the conduction-band bottom. (−1/−2) isn't settled, and came out 0.38 eV above the valence-band top and 1.22 eV below the conduction-band bottom. (−2/−3) isn't settled, and came out 0.55 eV above the valence-band top and 1.05 eV below the conduction-band bottom. No positive state was found to be stable in the gap.", "Counting from the valence-band top, the study from r²SCAN's energies, in the same gap, has (0/−1) shallow, about 0.03 eV from the valence-band top by a hydrogen-like model; (−1/−2) at 0.23 eV; (−2/−3) at 0.41 eV.", "At a charge of −3, its 6 nearest Se (at first 2.87 Å away) move by under 0.05 Å on average, and its 2 nearest Cu (at first 3.33 Å away) move by under 0.05 Å on average. At a charge of −2, with one unpaired electron, its 6 nearest Se (at first 2.87 Å away) move by under 0.05 Å on average, and its 2 nearest Cu (at first 3.33 Å away) move by under 0.05 Å on average. At a charge of −1, its 6 nearest Se (at first 2.87 Å away) move by under 0.05 Å on average, and its 2 nearest Cu (at first 3.33 Å away) move about 0.05 Å inwards. At a charge of 0, with one unpaired electron and 67% of the atoms' spin on two Cu and two Se, its 6 nearest Se (at first 2.87 Å away) move by under 0.05 Å on average, and its 2 nearest Cu (at first 3.33 Å away) move by under 0.05 Å on average.", "At a charge of 0, −1 and −2 a carrier has a wide orbital, which in so small a cell gains up to 0.12 eV too much by exchange with itself, so it may be bound that much less.", "In r²SCAN another spin lay about as low at a charge of −1. The hybrid wasn't run with that spin, so such a charge may be more stable than it seems here.", "Another form of this crystal is 4 meV per atom lower, so this one may be unstable to a distortion that this supercell can't hold."], "on_the_method": {"known_error": "This sort of defect wasn't checked systematically, but donors' levels deeper than 0.1 eV were 0.3 eV from measured ones on average, and anion vacancies' 0.5 eV."}}, "run_times": {"this_property": ["Our DFT code, r²SCAN single point (8 atoms, 48 k-points): 9 s on 4 vCPUs (Intel Xeon).", "Our DFT code, HSE06 single point with band energies (8 atoms, 105 k-points, bands at 3 k-points): 3.4 min on 16 vCPUs (Intel Xeon).", "Our DFT code, r²SCAN single point with band energies (8 atoms, 96 k-points, bands at 4 k-points): 24 s on 4 vCPUs (Intel Xeon).", "Our DFT code, r²SCAN DFPT Γ-point phonons, permittivity and Born charges with their ground state (8 atoms, 128 k-points, 432-point k-mesh for the density and further k-points of its own for the field's response): 4.1 min on 16 vCPUs (Intel Xeon).", "pydefect, finite-size charge corrections, 33 runs: 2 to 4 s each on 4 vCPUs, summing to 88 s.", "Its runs, timed or not, include those on the perfect crystal, and the semilocal search for the defect's structures."]}}